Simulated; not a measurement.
{"formula": "BaGeO3", "space_group": "C2/c", "property": "point defect", "of": {"defect": "F on O's site", "site": ["O", "8f", 0.2212, 0.4085, 0.3885]}, "method": {"name": "r²SCAN supercell at one k-point, searched from several starting structures in PBEsol, relaxed in VASP, given its energies by single points in our DFT code, corrected for its size, and set against HSE06's band edges", "program": "VASP 6.6.1 for the supercells' structures, with our DFT code for their energies, our DFT code for the band edges and the permittivity, and pydefect 0.10.1 for the correction", "known_error": "Twenty donors' levels were 0.15 eV from measured ones on average, but the seven deeper than 0.1 eV were 0.4 off and the worst 1.4; formation energies were 0.5 eV off for Schottky and Frenkel pairs, nearly all in halides, and a like calculation of neutral oxygen vacancies was 0.8 eV off. All those tests but the oxygen vacancies' had VASP's energies for the supercells, and not our DFT code's. The cells weren't relaxed again in our DFT code, which would usually change the energies only slightly. A capture's relaxation and emission peak are more sensitive to that."}, "notes": ["The remaining notes are on the crystal's structure and ground state.", "The gap in r²SCAN is typically 20 to 30% too narrow, by our tests."], "caution": "Some of these results are doubtful; see the notes after them.", "values": {"host_band_gap_eV": 5.42, "stable_charges": [1, -1], "transition_levels": [{"charges": "+1/-1", "above_valence_band_eV": 3.67, "below_conduction_band_eV": 1.74}], "formation_energy_with_fermi_level_at_valence_band_top_eV": {"+1": -2.33, "0": 1.67, "-1": 5.01}, "formation_energy_with_fermi_level_in_mid_gap_eV": 0.37, "growth_for_these_energies": {"favours_the_defect": "most", "chemical_potentials_from_elements_at_0_K_eV": {"F": -4.23, "O": -2.81}, "in_equilibrium_with": ["elemental Ge", "solid BaGe₄O₉ from the Materials Project", "solid BaF₂ from the Materials Project"]}, "capture_of_a_carrier": {"charge_before": -1, "captures": "hole", "zero_phonon_line_eV": 3.34, "relaxation_energy_eV": 1.57, "mean_phonon_energy_meV": 45, "huang_rhys_factor": 34.6, "classical_barrier_to_nonradiative_capture_eV": 0.5, "emission_peak_if_radiative_eV": 1.77, "emission_width_at_300_K_eV": 0.75}}, "structure": {"cell": {"a": 13.221, "b": 7.651, "c": 11.681, "beta": 111.69}, "sites": [["Ba", "4c", 0.25, 0.25, 0], ["Ba", "8f", 0.0869, 0.2404, 0.4993], ["Ge", "4e", 0, 0.8319, 0.25], ["Ge", "8f", 0.1243, 0.4577, 0.2468], ["O", "4e", 0, 0.3635, 0.25], ["O", "8f", 0.0479, 0.069, 0.8919], ["O", "8f", 0.1093, 0.3078, 0.7484], ["O", "8f", 0.1253, 0.409, 0.1037], ["O", "8f", 0.2212, 0.4085, 0.3885]], "relaxed_in": "r²SCAN", "starting_structure": "a calculated one from the Alexandria database"}, "ground_state": {"method": "r²SCAN", "program": "our DFT code", "energy_above_hull_meV_per_atom": 0, "magnetic_order": "none"}, "notes_on_the_results": {"notes": ["Charges from +1 to −1 were calculated, in a supercell of 90 atoms whose images lie 11.7 Å apart. There, at one mean-value k-point, away from Γ, VASP relaxed 13 defect structures with PBEsol, and then, with r²SCAN, the best at each charge that the defect held. A relaxation stops, often at its first step in the second functional, once it is predicted to gain under 4 meV more in the first or 8 meV in the second, and that gain is counted. One that runs out of steps may have up to 50 meV left. The size correction (after Kumagai and Oba) uses a static permittivity of 7.2 to 8.8 by axis. Of three sites it is on the one that is lowest at a charge of +1, by 0.01 and 0.89 eV in PBEsol. Its other charges were started only there, and on another site its levels may differ. Of the five sites that O has, only three were calculated.", "Aligned by the mean electrostatic potential, HSE06's valence-band top lies 0.79 eV below r²SCAN's, and its conduction-band bottom 0.38 eV above r²SCAN's, whose gap is 4.25 eV with the supercell's settings. Unless it is said below, a deep level stays put while those edges move, so its depth changes by that edge's shift.", "The formation energies and levels are from single points in our DFT code with r²SCAN, at the same k-point, on the structures that VASP relaxed: the perfect cell's and the defect's at charges of +1, 0 and −1. The elements' energies are our DFT code's too, as the chemical potentials are. The structures, the spins, the orbitals that decide which states count and the relaxation that follows a capture are VASP's. So are r²SCAN's own gap and band edges above, and the energy by which the perfect crystal traps a carrier, which therefore compares only roughly with the energies here.", "The level (+1/−1) takes more than one electron at once (negative U), and there the charge 0 lies 0.33 eV higher.", "At a charge of +1, it has 1 Ge at 1.82 Å, where O had 1 Ge at 1.72 Å. At a charge of −1, it has 3 Ba at 2.53 Å, 3 O at 2.84 to 2.94 Å and 1 Ge at 2.88 Å, where O had 1 Ge at 1.72 Å and 1 Ba at 2.64 Å, and lies 1.2 Å off the site.", "At a charge of −1 the defect can capture a hole from the valence-band top, which frees 3.34 eV. The atoms then move, by 4.6 amu^½ Å in mass-weighted distance, and give 1.57 eV to phonons, so the emission peaks at 1.77 eV. Of that relaxation, 0.36 eV is the correction for the cell's size, mostly for the ions' polarisation beyond it. The motion and its forces are only those within the cell. By the forces that set off that motion, the phonons' mean energy is 45 meV, and so the Huang–Rhys factor is 35. That makes the band 0.63 eV wide at half its height in the cold, and 0.75 eV at 300 K. The two states' parabolas cross 0.50 eV up, which is the classical barrier to capture without light. Any error in HSE06's gap passes into these energies. This capture is at the level (0/−1), 3.34 eV above the valence-band top and 2.08 eV below the conduction-band bottom. That isn't among the levels above, since the state at a charge of 0 misses being stable by 0.33 eV where it comes nearest. In that state, with one unpaired electron and 69% of the atoms' spin on one Ge and one O, it has 1 Ge at 2.20 Å and 3 Ba at 2.65 to 2.71 Å, where O had 1 Ge at 1.72 Å and 3 Ba at 2.64 to 2.88 Å, and lies 0.4 Å off the site. Stiff modes rule the phonons' mean energy, so the Huang–Rhys factor is a lower bound. The hole is taken from its band's edge, though by this method it first traps itself in this crystal, by 0.85 eV, which would lower the zero-phonon line by as much. In our tests in GaN, this method's emission peaks were 0.15 to 0.9 eV too low.", "F₂ and O₂ are taken as no richer than at 1000 K and 1 bar, and all else is at 0 K. With the Fermi level less than 2.33 eV above the valence-band top, or less than 0.40 eV below the conduction-band bottom, its energy is below zero, so it would form until it had pushed the Fermi level back.", "Only the nearest neighbours are listed, so longer bonds may be left out. HSE06 often makes so wide a gap too narrow, by a few tenths of an eV or, in the widest, by over 2 eV, so levels may lie further from one edge or both than is given, and one just inside the true gap may be missed. The edges' error also passes into the formation energies of charged states, and of those with a shallow or localised carrier."]}, "run_times": {"this_property": ["Our DFT code, r²SCAN single point (30 atoms, 18 k-points): 13 s on 4 vCPUs (AMD EPYC).", "Our DFT code, HSE06 single point with band energies (30 atoms, 15 k-points, bands at 1 k-point): 3.1 min on 16 vCPUs (AMD EPYC).", "Our DFT code, r²SCAN single point with band energies (30 atoms, 42 k-points, bands at 4 k-points): 9 s on 16 vCPUs (AMD EPYC).", "Our DFT code, r²SCAN DFPT Γ-point phonons, permittivity and Born charges with their ground state (30 atoms, 18 k-points, further k-points of its own for the field's response): 1.8 min on 16 vCPUs (AMD EPYC).", "pydefect, finite-size charge corrections, 13 runs: 2 to 3 s each on 4 vCPUs (AMD EPYC), summing to 36 s.", "Our DFT code, r²SCAN single point, 4 runs (90 atoms, 1 k-point): from 26 s to 2.7 min (charged cell) on 4 vCPUs (Intel Xeon), summing to 5.9 min.", "Its runs, timed or not, include those on the perfect crystal, and any on an element, but not those behind its hull of competing phases."]}}